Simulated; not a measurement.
{"formula": "NbFe6P4", "space_group": "P-6m2", "property": "altermagnetism and spin splitting", "method": {"name": "r²SCAN", "program": "dft", "known_error": "Its classing of a given order agreed with a second analysis for all 137 antiferromagnets in our tests, so it is as sure as the calculated order and structure."}, "notes": ["The remaining notes are on the crystal's structure and ground state.", "r²SCAN puts the magnetic metals Cr, Fe and Co too low in energy beside many of their compounds, so one that has been made can seem unstable, most of all where that element is among its competing phases.", "r²SCAN can give a metal moments that are too large, or that the real one lacks, and can choose the wrong order."], "caution": "The crystal's structure or ground state is in some doubt; see the notes after the results.", "values": {"is_altermagnet": false, "largest_spin_moment_within_a_sphere_μB": 2.13}, "structure": {"cell": {"a": 6.541, "c": 3.483}, "sites": [["Nb", "1a", 0, 0, 0], ["Fe", "3j", 0.5406, 0.4594, 0], ["Fe", "3k", 0.1998, 0.8002, 0.5], ["P", "1c", "1/3", "2/3", 0], ["P", "3k", 0.8187, 0.1813, 0.5]], "relaxed_in": "r²SCAN", "starting_structure": "a guess, made by putting other elements into another crystal's structure, and relaxing or resizing it with learned potentials"}, "ground_state": {"method": "r²SCAN", "program": "dft", "energy_above_hull_meV_per_atom": 71, "magnetic_order": "antiferromagnetic"}, "notes_on_the_results": {"notes": ["In the calculated order, spins are parallel out to 2.62 Å, and opposed in half of the Fe1–Fe2 pairs at 2.70 Å and in all of the Fe1–Fe1 pairs at 3.48 Å. An element's sites are numbered as they come in the structure. The real crystal's pattern can be another.", "It isn't an altermagnet, since a translation takes one spin's atoms to the other's, which makes the two spins' bands the same at every k-point. None of the orders that were searched is one.", "The remaining notes are on the crystal's structure and ground state.", "In its magnetic order, a distortion shifts atoms by up to 0.02 Å, which is averaged out in the structure that is given."]}}